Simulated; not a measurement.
{"formula": "K4NpO5", "space_group": "P-1", "property": "relaxed structure and formation energy", "method": {"name": "r²SCAN+U (U = 1 eV on Np)", "program": "dft", "known_error": "On 18 oxides and halides of Np and Pu in our tests, each left out of the fit of its elements' energies, it missed measured formation enthalpies by 0.04 eV per atom on average, but, partly against estimated enthalpies, it put some halides 0.05 to 0.27 too low."}, "notes": ["A learned potential took the relaxation's first steps, and DFT finished it. No distortion of lower symmetry was looked for, except any that an order of spins or orbitals brings, so the crystal may be unstable against one.", "The values with spin–orbit coupling rest on a further run, with no atom moved and the spins started along c. All the others leave it out.", "The hull is built from a list of measured and predicted phases of these elements, in the same method. Most of those were relaxed by a learned potential and then loosely by DFT, which in a few left the potential's cell as it was.", "The energies of the metals with a U, and of O₂, F₂ and Cl₂, each have a shift that is fitted to measured formation enthalpies.", "A label such as K1 counts that element's sites, in the structure's order.", "The formation energy is relative to bcc K, Np's fitted energy and O₂'s fitted energy.", "The moments on neptunium are the spins alone, without the orbital moment, which opposes the spin and is usually as large or larger. The real moments on neptunium, and their order, may be quite different, or they may vanish.", "Neptunium has no stable isotope, so this crystal is radioactive.", "The formation energy isn't corrected for spin–orbit coupling.", "In our tests on NpO₂ and PuO₂, the gap in r²SCAN+U was 0.9 to 1.4 eV too narrow (against the measured gaps in McCleskey et al., J. Appl. Phys. 113, 013515, 2013).", "With spin–orbit coupling a gap in r²SCAN+U is usually too narrow, so it needn't be nearer the real one than the gap without.", "r²SCAN+U can choose the wrong magnetic order, or give one to a crystal that really has none."], "caution": "Some of these results are doubtful; see the notes after them.", "structure": {"cell": {"a": 6.423, "b": 6.46, "c": 9.674, "alpha": 108.91, "beta": 101.44, "gamma": 102.31}, "sites": [["K", "1a", 0, 0, 0], ["K", "1f", 0.5, 0, 0.5], ["K", "2i", -0.0028, 0.6103, 0.1994], ["K", "2i", 0.0194, 0.8019, 0.5964], ["K", "2i", 0.4994, 0.8012, 0.0968], ["Np", "2i", 0.4942, 0.4054, 0.3048], ["O", "2i", 0.2899, 0.4072, 0.1109], ["O", "2i", 0.2943, 0.0956, 0.2659], ["O", "2i", 0.3033, 0.2863, 0.657], ["O", "2i", 0.3048, 0.7443, 0.8075], ["O", "2i", 0.3165, 0.5696, 0.4636]], "relaxed_in": "r²SCAN+U (U = 1 eV on Np)", "before_relaxation": {"source": "a guess, made by putting other elements into another crystal's structure, and relaxing or resizing it with learned potentials", "space_group": "P-1", "cell": {"a": 6.437, "b": 6.456, "c": 9.664, "alpha": 108.95, "beta": 101.54, "gamma": 102.24}, "sites": [["K", "1a", 0, 0, 0], ["K", "1f", 0.5, 0, 0.5], ["K", "2i", 0.0011, 0.6102, 0.2027], ["K", "2i", 0.0192, 0.8067, 0.5981], ["K", "2i", 0.4972, 0.7987, 0.0958], ["Np", "2i", 0.4956, 0.4046, 0.3055], ["O", "2i", 0.2919, 0.4057, 0.1124], ["O", "2i", 0.2954, 0.094, 0.266], ["O", "2i", 0.303, 0.2863, 0.6572], ["O", "2i", 0.304, 0.7454, 0.8051], ["O", "2i", 0.3169, 0.5683, 0.4626]]}}, "values": {"formation_energy_eV_per_atom": -2.35, "energy_above_hull_meV_per_atom": 0, "band_gap_eV": 2.7, "gap_is_direct": true, "least_direct_gap_eV": 2.7, "density_g_per_cm3": 4.43, "volume_Å3_per_atom": 17.76, "magnetic_order": "antiferromagnetic", "kind_of_order_is_decided_in_this_method": true, "net_moment_μB_per_formula_unit": 0.0, "band_gap_with_spin_orbit_eV": 2.38, "dimensions_of_bonding": 3, "is_polar": false, "nearest_neighbours_Å": {"Np–O": 2.0, "K–O": 2.61}, "neighbours": {"K1": "6 O (2 at 2.61, 2 at 2.67 and 2 at 3.30 Å)", "K2": "6 O (2 at 2.65, 2 at 2.69 and 2 at 2.71 Å)", "K3": "6 O (3 at 2.64 to 2.67 and 3 at 3.06 to 3.15 Å)", "K4": "6 O at 2.64 to 3.07 Å", "K5": "6 O at 2.67 to 2.82 Å", "Np": "6 O at 2.00 to 2.26 Å [NpO₆ octahedron, uneven bonds, angles 75 to 96°]", "O1 and O4": "1 Np at 2.05 to 2.07 Å and 5 K (4 at 2.61 to 2.79 and 1 at 3.15 to 3.30 Å)", "O2 and O3": "1 Np at 2.00 to 2.01 Å and 5 K at 2.67 to 3.09 Å", "O5": "2 Np at 2.22 and 2.26 Å (105° apart) and 4 K at 2.65 to 3.06 Å"}, "shortest_distances_of_other_pairs_Å": {"K–K": 3.5, "Np–Np": 3.55, "K–Np": 3.66}, "lowest_mixture_of_other_formulas": [{"formula": "K6NpO6", "space_group": "R-3", "share_of_atoms": 0.65, "formation_energy_eV_per_atom": -2.119, "structure_is_by_analogy": true}, {"formula": "K2NpO4", "space_group": "I4/mmm", "share_of_atoms": 0.35, "formation_energy_eV_per_atom": -2.67, "structure_is_from": "the Materials Project"}], "energy_above_that_mixture_meV_per_atom": -38}, "notes_on_the_results": {"notes": ["Through its 6 O, Np shares an edge with 1 Np. That count leaves out K.", "Another structure of this formula, one built by analogy with a form of Na₄NpO₅, in space group I4/m, lies 28 meV per atom above the crystal.", "The relaxed crystal is itself among the listed phases, one built by analogy with a form of K₄UO₅.", "Occupations of the f shells' natural orbitals, out of 1 for each spin, with U = 1 eV on Np: Np, majority 1.00, 0.43, 0.34, 0.30, 0.15, 0.14, 0.12 and minority 0.32, 0.24, 0.21, 0.14, 0.13, 0.12, 0.00. These 5f orbitals are found without spin–orbit coupling, which would mix them, so the real states are combinations of them.", "The electrons with a U may settle in several states, and this is the lowest that a search found in this cell.", "The band gap is direct, at a point near k = (0.4, 0, 0.28). The valence bands are as high at the zone-boundary point k = (0.5, 0, 0), to within 0.01 eV. The conduction bands are as low at the zone-boundary point k = (0.5, 0, −0.5), to within 0.01 eV. Here k is in the reciprocal axes of the conventional cell."]}, "run_times": {"relaxation_and_ground_state": ["The learned potential PET-OMat, first guess at the structure, which DFT may not use (20 atoms): 9 s on 4 vCPUs (AMD EPYC).", "r²SCAN+U single point, 25 runs (spin-polarised): from 14 s (20 atoms, 48 k-points, light settings) to 3.0 min (20 atoms, 120 k-points) on 16 vCPUs, summing to 19 min.", "r²SCAN+U single point, 3 runs (20 atoms, light settings): from 20 s (36 k-points) to 68 s (18 k-points, spin-polarised) on 4 vCPUs (Intel Xeon), summing to 2.5 min.", "r²SCAN+U search for the lowest filling of the orbitals, 2 runs (20 atoms, 12 k-points, spin-polarised, light settings): 20 to 29 s each on 4 vCPUs.", "r²SCAN+U relaxation (20 atoms, 36 k-points, spin-polarised, 7 steps): 3.4 min on 16 vCPUs (Intel Xeon).", "r²SCAN+U single point with band energies, 3 runs (20 atoms, spin-polarised): from 54 s (18 k-points, bands at 13 k-points) to 4.8 min (120 k-points, bands at 140 k-points) on 16 vCPUs (Intel Xeon), summing to 9.0 min.", "r²SCAN+U+SOC single point with band energies, 2 runs (20 atoms, 18 k-points): 4.9 min (bands at 13 k-points) and 31 min (with a search for the band edges over many further k-points) on 16 vCPUs (Intel Xeon).", "Together these used 18 vCPU-hours."]}}